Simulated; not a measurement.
{"series": "Wet etching by HBr, with 3 further water molecules: GaCl₂(H₂O) bound to an element of group V", "what_changes": "the group that leaves", "about": "These values are gathered from the members' own records, and the series may have further members that aren't given here. A pair of members is compared in the methods that have both. The methods disagree on it if two put it in opposite orders, each by more than any stated margin, and it's otherwise too close to tell if one is within that margin. Signs are counted likewise. A percentage is null where the mean size is within the margin. Agreement between methods doesn't show that they're right.", "quantities": [{"quantity": "the free-energy barrier at 25 °C, in kJ/mol, as the largest rise from the separate reactants, their complex or an intermediate", "methods_and_checks": ["Each cluster is a free molecule, whose name gives the bond that breaks after a dash, or as atoms 1 and 2 of its SMILES, and one step's rate isn't a film's etch rate. The functionals' values are def2-TZVPD single points by PySCF 2.15.1, in SMD water unless another continuum is named, on B3LYP-D4's structures, which a learned potential proposed, and with B3LYP-D4's vibrations. Any CCSD(T) is Psi4 1.11's DLPNO, with MP2's correction to the basis limit and ωB97M-V's solvation. The separate reactants are the cluster alone, and the etchant with its waters, each at 1 mol/L but for water, which is pure. Every method's barrier is along the path whose top is the lowest found by ωB97M-V, though it may start from a minimum beside that path, and every method's highest free energy is on that same path, which needn't be the lowest by the other methods. These calculations missed their check against measurements. ωB97M-V's barriers are 13 kJ/mol (17%) off on average for molecules in water, and order 49 of 53 clearly different pairs rightly, but its differences are about as far off as the measured ones are large. Against films' etch rates it's 27 kJ/mol (30%) off for Si, Ge and their compounds, and 44 (54%) too low for metals' oxides. It orders only 24 of 35 clear pairs of films rightly, and wrongly makes nitride faster than silica in dilute HF, and Ge slower than Si in H₂O₂.", "A metal starts with at most four neighbours here, fewer than it has in many solids, and so may react far more easily than its film. Its levels include its uptake of water, which is taken to be fast, so they aren't like for like with a nonmetal's. It can take up only the case's own few waters, which it shares with any second metal, so it may still have too few.", "The etchant's parts start together, and the cost of bringing them together from a dilute bath is left out."], "members": [{"member": "GaCl₂(H₂O)–NH₂", "note": "Binding first. Its zero leaves out the coming together of Br⁻ and H₃O⁺ from a dilute bath, whose free energy is +25 kJ/mol by ωB97M-V at 1 mol/L, from three waters round each. The cluster's form has NH₃(Ga) and OH(Ga) in place of the named form's NH₂(Ga) and OH₂(Ga), since none was found that is clearly lower by ωB97M-V.", "ωB97M-V": 47.8, "PBE0-D3(BJ)": 52.0, "r²SCAN-D4": 49.2, "LC-ωPBE-D3(BJ)": 52.7, "ωB97M-V in C-PCM": 46.9}, {"member": "GaCl₂(H₂O)–PH₂", "note": "Binding first. Its zero leaves out the coming together of Br⁻ and H₃O⁺ from a dilute bath, whose free energy is +25 kJ/mol by ωB97M-V at 1 mol/L, from three waters round each.", "ωB97M-V": 43.0, "PBE0-D3(BJ)": 26.5, "r²SCAN-D4": 26.2, "LC-ωPBE-D3(BJ)": 26.6, "ωB97M-V in C-PCM": 38.9}, {"member": "GaCl₂(H₂O)–AsH₂", "note": "Binding first. Its zero leaves out the coming together of Br⁻ and H₃O⁺ from a dilute bath, whose free energy is +25 kJ/mol by ωB97M-V at 1 mol/L, from three waters round each.", "ωB97M-V": 44.9, "ωB97M-V in C-PCM": 48.7}, {"member": "GaCl₂(H₂O)–SbH₂", "note": "Binding first. Its zero leaves out the coming together of Br⁻ and H₃O⁺ from a dilute bath, whose free energy is +25 kJ/mol by ωB97M-V at 1 mol/L, from three waters round each. Its record lists a doubt.", "ωB97M-V": 72.8, "PBE0-D3(BJ)": 70.5, "r²SCAN-D4": 67.9, "LC-ωPBE-D3(BJ)": 60.6, "ωB97M-V in C-PCM": 78.0}]}, {"quantity": "the path's highest free energy above the separate reactants at 25 °C, in kJ/mol", "methods_and_checks": ["Each cluster is a free molecule, whose name gives the bond that breaks after a dash, or as atoms 1 and 2 of its SMILES, and one step's rate isn't a film's etch rate. The functionals' values are def2-TZVPD single points by PySCF 2.15.1, in SMD water unless another continuum is named, on B3LYP-D4's structures, which a learned potential proposed, and with B3LYP-D4's vibrations. Any CCSD(T) is Psi4 1.11's DLPNO, with MP2's correction to the basis limit and ωB97M-V's solvation. The separate reactants are the cluster alone, and the etchant with its waters, each at 1 mol/L but for water, which is pure. Every method's barrier is along the path whose top is the lowest found by ωB97M-V, though it may start from a minimum beside that path, and every method's highest free energy is on that same path, which needn't be the lowest by the other methods. These calculations missed their check against measurements. ωB97M-V's barriers are 13 kJ/mol (17%) off on average for molecules in water, and order 49 of 53 clearly different pairs rightly, but its differences are about as far off as the measured ones are large. Against films' etch rates it's 27 kJ/mol (30%) off for Si, Ge and their compounds, and 44 (54%) too low for metals' oxides. It orders only 24 of 35 clear pairs of films rightly, and wrongly makes nitride faster than silica in dilute HF, and Ge slower than Si in H₂O₂.", "A metal starts with at most four neighbours here, fewer than it has in many solids, and so may react far more easily than its film. Its levels include its uptake of water, which is taken to be fast, so they aren't like for like with a nonmetal's. It can take up only the case's own few waters, which it shares with any second metal, so it may still have too few.", "The etchant's parts start together, and the cost of bringing them together from a dilute bath is left out."], "members": [{"member": "GaCl₂(H₂O)–NH₂", "ωB97M-V": 39.7, "PBE0-D3(BJ)": 42.1, "r²SCAN-D4": 44.9, "LC-ωPBE-D3(BJ)": 45.3, "ωB97M-V in C-PCM": 33.4}, {"member": "GaCl₂(H₂O)–PH₂", "ωB97M-V": 43.0, "PBE0-D3(BJ)": 26.5, "r²SCAN-D4": 26.2, "LC-ωPBE-D3(BJ)": 26.6, "ωB97M-V in C-PCM": 38.9}, {"member": "GaCl₂(H₂O)–AsH₂", "ωB97M-V": 38.7, "ωB97M-V in C-PCM": 45.2}, {"member": "GaCl₂(H₂O)–SbH₂", "ωB97M-V": 66.7, "PBE0-D3(BJ)": 55.1, "r²SCAN-D4": 61.3, "LC-ωPBE-D3(BJ)": 47.7, "ωB97M-V in C-PCM": 76.0}]}, {"quantity": "the free energy of the whole reaction with the neutral reagent, between separate molecules with no explicit water at 25 °C, in kJ/mol", "methods_and_checks": ["Each cluster is a free molecule, whose name gives the bond that breaks after a dash, or as atoms 1 and 2 of its SMILES, and one step's rate isn't a film's etch rate. The functionals' values are def2-TZVPD single points by PySCF 2.15.1, in SMD water unless another continuum is named, on B3LYP-D4's structures, which a learned potential proposed, and with B3LYP-D4's vibrations. Any CCSD(T) is Psi4 1.11's DLPNO, with MP2's correction to the basis limit and ωB97M-V's solvation. The separate reactants are the cluster alone, and the etchant with its waters, each at 1 mol/L but for water, which is pure.", "Against eight measured equilibria, ωB97M-V's net reactions are 28 kJ/mol (109%) too favourable for the four in which HF replaces a borate's OH, and 6 (47%) off on average for the rest."], "members": [{"member": "GaCl₂(H₂O)–NH₂", "note": "The form of [NH2][Ga](<-[OH2])([Cl])[Cl] that is used has NH₃(Ga) and OH(Ga) in place of the named form's NH₂(Ga) and OH₂(Ga), since none was found that is clearly lower by ωB97M-V.", "ωB97M-V": -14.8, "PBE0-D3(BJ)": -15.7, "r²SCAN-D4": -11.5, "LC-ωPBE-D3(BJ)": -7.9, "CCSD(T)": -11.9, "ωB97M-V in C-PCM": -8.2}, {"member": "GaCl₂(H₂O)–PH₂", "ωB97M-V": -75.3, "PBE0-D3(BJ)": -69.9, "r²SCAN-D4": -73.1, "LC-ωPBE-D3(BJ)": -73.7, "CCSD(T)": -72.8, "ωB97M-V in C-PCM": -71.9}, {"member": "GaCl₂(H₂O)–AsH₂", "ωB97M-V": -60.6, "PBE0-D3(BJ)": -56.0, "r²SCAN-D4": -60.5, "LC-ωPBE-D3(BJ)": -61.6, "CCSD(T)": -58.2, "ωB97M-V in C-PCM": -58.4}, {"member": "GaCl₂(H₂O)–SbH₂", "ωB97M-V": -54.7, "PBE0-D3(BJ)": -48.6, "r²SCAN-D4": -54.5, "LC-ωPBE-D3(BJ)": -56.5, "CCSD(T)": -51.7, "ωB97M-V in C-PCM": -52.0}], "agreement": {"margin": 4.0, "all methods": {"on_each_member's_sign": {"agree": 4, "disagree": 0}, "on_each_pair's_order": {"agree": 6, "disagree": 0}}, "PBE0-D3(BJ) against ωB97M-V": {"on_each_member's_sign": {"agree": 4, "disagree": 0}, "on_each_pair's_order": {"agree": 6, "disagree": 0}, "mean_difference": 3.8, "mean_absolute_difference_as_percent_of_the_mean_size": 8.3, "mean_absolute_difference_in_changes_between_members_as_percent_of_their_mean_size": 11.6}, "r²SCAN-D4 against ωB97M-V": {"on_each_member's_sign": {"agree": 4, "disagree": 0}, "on_each_pair's_order": {"agree": 6, "disagree": 0}, "mean_difference": 1.45, "mean_absolute_difference_as_percent_of_the_mean_size": 2.8, "mean_absolute_difference_in_changes_between_members_as_percent_of_their_mean_size": 6.2}, "LC-ωPBE-D3(BJ) against ωB97M-V": {"on_each_member's_sign": {"agree": 4, "disagree": 0}, "on_each_pair's_order": {"agree": 6, "disagree": 0}, "mean_difference": 1.42, "mean_absolute_difference_as_percent_of_the_mean_size": 5.5, "mean_absolute_difference_in_changes_between_members_as_percent_of_their_mean_size": 15.3}, "CCSD(T) against ωB97M-V": {"on_each_member's_sign": {"agree": 4, "disagree": 0}, "on_each_pair's_order": {"agree": 6, "disagree": 0}, "mean_difference": 2.7, "mean_absolute_difference_as_percent_of_the_mean_size": 5.3, "mean_absolute_difference_in_changes_between_members_as_percent_of_their_mean_size": 1.2}, "ωB97M-V in C-PCM against ωB97M-V": {"on_each_member's_sign": {"agree": 4, "disagree": 0}, "on_each_pair's_order": {"agree": 6, "disagree": 0}, "mean_difference": 3.72, "mean_absolute_difference_as_percent_of_the_mean_size": 7.3, "mean_absolute_difference_in_changes_between_members_as_percent_of_their_mean_size": 7.4}}}]}